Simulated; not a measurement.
{"formula": "Zr0.25Lu0.75Ge2", "space_group": "Cmcm", "property": "random alloy", "of": {"alloy": "Zr1-xLuxGe2", "x": 0.75}, "method": {"name": "r²SCAN on a special quasirandom cell of 60 atoms, at 0 K and without the entropy of mixing", "program": "The DFT code, and icet 4.0 for the arrangement", "known_error": "We have no test on such alloys, and in our tests on eight alloys of two metals, the mixing energy missed the measured or fitted one by 17 meV per atom on average, and by 48 in Cu–Au."}, "notes": ["Neither end member was found to have moments, and the cell was calculated without spin.", "The distances are means over each shared site's 10 nearest atoms.", "The formation energy is relative to hcp Lu (ferromagnetic in r²SCAN, unlike the real metal; the moments lower that metal by about 25 meV per Lu atom), ω-Zr (lower in r²SCAN than its usual form) and diamond Ge."], "values": {"mixing_energy_meV_per_atom": -2.9, "interaction_parameter_eV_per_shared_site": -0.047, "formation_energy_eV_per_atom": -0.599, "density_g_per_cm3": 8.52, "volume_Å3_per_atom": 19.45, "volume_above_vegards_law_percent": -0.4, "mean_nearest_neighbour_distances_Å": {"Zr–Ge": 2.94, "Lu–Ge": 2.97}}, "structure": {"cell": {"a": 3.909, "b": 15.619, "c": 3.823}, "sites": [[{"Zr": 0.25, "Lu": 0.75}, "4c", 0, 0.1053, 0.25], ["Ge", "4c", 0, 0.4464, 0.25], ["Ge", "4c", 0, 0.7484, 0.25]], "relaxed_in": "r²SCAN", "starting_structure": "one between the relaxed ZrGe2 and LuGe2, both begun in the structure of ZrGe2, which is a measured one from the Crystallography Open Database"}, "ground_state": {"method": "r²SCAN", "program": "dft", "energy_above_hull_meV_per_atom": 6}, "notes_on_the_results": {"notes": ["Among measured and predicted phases the hull is of LuZrGe4 (Amm2), Lu3Ge4 (Cmcm) and Ge, and lies 9 meV per atom below the end members in this structure, from which the mixing energy is taken.", "The mixing energy takes the end members on the cell's own k-points, and would be −2.9 meV per atom with them on their usual meshes. In our tests on small cells of metals, the k-points left errors of up to 4 meV per atom in the mixing energy.", "The structure is the supercell's average, in ZrGe2's symmetry, and the atoms lie up to 0.07 Å from its sites. A learned potential took the relaxation's first steps, and DFT finished it."]}, "run_times": {"this_property": ["r²SCAN single point, 5 runs (6 atoms): from 6 s (270 k-points, light settings) to 12 s (800 k-points) on 4 vCPUs (AMD EPYC), summing to 43 s.", "r²SCAN relaxation (6 atoms, 360 k-points, 6 steps): 14 s on 4 vCPUs (AMD EPYC).", "r²SCAN single point with band energies, 2 runs (6 atoms, 432 k-points): 8 s (bands at 302 k-points) and 11 s (bands at 1,074 k-points) on 16 vCPUs (AMD EPYC).", "r²SCAN single point with band energies, 2 runs (6 atoms, 432 k-points): 6 s (bands at 24 k-points) and 6 s (bands at 18 k-points) on 4 vCPUs (AMD EPYC).", "The learned potential PET-MAD, first guess at the structure, which DFT may not use (6 atoms): 8 s on 4 vCPUs (AMD EPYC).", "r²SCAN single point, 6 runs (6 atoms): from 8 s (270 k-points, spin-polarised, light settings) to 32 s (800 k-points) on 4 vCPUs (Intel Xeon), summing to 97 s.", "r²SCAN single point (60 atoms, 80 k-points): 4.1 min on 16 vCPUs (Intel Xeon).", "r²SCAN relaxation (6 atoms, 320 k-points, 6 steps): 22 s on 4 vCPUs (Intel Xeon).", "r²SCAN relaxation, 2 runs: 13 s (6 atoms, 800 k-points, 5 steps) and 3.5 min (60 atoms, 36 k-points, 6 steps) on 16 vCPUs (Intel Xeon).", "r²SCAN single point with band energies (6 atoms, 384 k-points, bands at 302 k-points): 7 s on 16 vCPUs (Intel Xeon).", "The learned potential PET-MAD, relaxations of the shaken end members, with the choice of their supercell (60 atoms): 29 s on 4 vCPUs (AMD EPYC).", "icet and the learned potential PET-MAD, search for a special quasirandom structure, and its relaxation to start DFT from (60 atoms): 25 s on 4 vCPUs (AMD EPYC).", "Together these used 2.5 vCPU-hours.", "Its runs, timed or not, include those on its pure end members."]}}